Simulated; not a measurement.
{"material": "amorphous SiO₂/largely crystalline HfO₂ with an oxide layer of 50% In and 50% Na", "family": "dipole layers between amorphous silica and largely crystalline hafnia", "design": {"dopant": "Na", "codopant": "In", "share": 50}, "added_cations_1e14_per_cm2": {"In": 3.63, "Na": 3.63}, "method": "Learned potentials made this structure. NEP89 quenched the two films, and PET-MAD relaxed them, and then, with every mass set to 25 u, melted the middle of the stack at 5000 K, held it at 3200 K for 4.5 ps, cooled it to 1400 K in 9 ps and then to 100 K, and relaxed it. r²SCAN at 500 eV (PAW, Γ point, dipole correction) then relaxed it for up to 12 steps, towards 0.12 eV/Å. Atoms tagged 0 stayed where the potentials put them, and those tagged 2 moved as one body. The undoped stacks' and crystalline oxides' values were calculated beforehand in the DFT code, with the same PAW files. A threshold shift is the vacuum step of a blank, which is the same stack with a layer of HfO₂, less this stack's.", "check_against_measurements": "This method missed its check: for six elements, differences between mean shifts were 0.32 V off, where 0.25 was allowed and predicting no change gives 0.44. That supports a large change's direction, and not its size. The other quantities are unchecked. No measured shift was compared for In. No measured shift was compared for Na.", "limits": "There is no silicon channel, gate metal or fixed charge, and the layer was put at the interface by hand. The potentials have no explicit long-range electrostatics. PET-MAD's energies favour large dipoles more than r²SCAN's do, so it probably exaggerates differences between layers. The slab's free faces can set its gap. The melt's height is fixed by an assumed volume for each oxide, which the added thickness mostly repeats.", "note": "This is one small glass. Its step scatters from glass to glass by 0.6 to 1.2 V, depending on the layer, so only the mean of many is a prediction. A state's shares are as the DFT code divides it among the atoms, and another division would give other shares.", "zero_of_the_shifts": "The blank only adds HfO₂ to HfO₂, which should shift nothing, yet its vacuum step lies 0.26 ± 0.05 V from that of the stack with no layer, for an unknown cause. So the zero of these shifts is unsure by about that much, and those from the blank were mostly more negative than the measured ones.", "threshold_shift_of_all_cells_V": {"mean": -0.918, "standard_error": 0.085, "cells": 128, "mean_from_the_stack_with_no_layer": -0.653}, "r2SCAN": {"vacuum_step_hafnia_less_silica_eV": 1.265, "slab_gap_eV": 2.845, "highest_filled_state_shares": {"O": 0.95, "Si": 0.0, "Hf": 0.04, "Na": 0.0, "In": 0.0}, "lowest_empty_state_shares": {"O": 0.66, "Si": 0.23, "Hf": 0.01, "Na": 0.06, "In": 0.05}, "threshold_shift_V": -2.291, "largest_force_left_eV_per_angstrom": 0.068, "dopants": {"In": {"effective_coordination_number": 4.47, "oxygen_bond_angstrom": 2.089, "share_of_its_oxygens_on_Si": 0.41, "share_of_its_oxygens_on_Hf": 0.65}, "Na": {"effective_coordination_number": 4.32, "oxygen_bond_angstrom": 2.461, "share_of_its_oxygens_on_Si": 0.67, "share_of_its_oxygens_on_Hf": 0.39}}, "Si_O_Si_bridges": 43, "oxygens_on_one_Si": 10, "O_O_bonds": 0}, "structure_from_the_learned_potentials": {"cell_angstrom": [10.5, 10.5, 29.0], "elements": "O Si O Si O O O O O O Si O Si O O O O Si O Si O O O Si O O Si O O O O Si Si Si O O Si O Si O O O O O O O Si Si Si O Si O Si Si O Si O O O O Si O Si Si O O O O O O Si O O Hf O O O O O O O Hf O O Hf O O Hf Hf Hf Hf O O O O O Hf O O O O O Hf O Hf Hf Hf O Hf O Hf Hf O O O Hf O Hf Hf O O O O Hf O O O O O O Hf O O Hf O O Hf O O Hf Hf O O O Na Na Na O In O O In O In In O O O Na O", "tags": "1000110001011011010110111001100111110001110011100010011110000100000001001121121222111222111222112121122121211221121121122122122221122211211222111111111111111111", "positions_angstrom": [[0.921, 3.237, 10.607], [8.499, 0.38, 6.703], [6.005, 5.307, 8.295], [9.253, 5.872, 7.238], [7.584, 1.825, 12.074], [7.104, 3.526, 9.933], [2.183, 1.842, 8.484], [8.112, 10.235, 8.146], [0.698, 2.908, 6.563], [6.452, 8.907, 9.572], [9.8, 2.844, 7.41], [10.414, 5.821, 10.587], [0.937, 1.896, 9.65], [5.594, 0.103, 7.677], [4.022, 2.929, 12.629], [1.11, 0.507, 10.48], [1.512, 9.627, 8.152], [6.882, 8.318, 11.028], [10.091, 1.973, 8.747], [9.558, 7.111, 10.059], [4.595, 4.015, 10.331], [7.318, 10.379, 5.691], [6.365, 0.91, 10.045], [4.782, 4.211, 12.001], [7.377, 9.675, 11.872], [7.854, 5.862, 6.406], [1.434, 7.113, 6.389], [1.093, 9.232, 12.431], [3.715, 7.823, 13.813], [1.994, 0.681, 6.123], [9.397, 4.352, 7.777], [1.156, 9.365, 10.844], [9.536, 7.41, 16.041], [4.425, 1.534, 13.44], [0.471, 4.628, 12.965], [5.598, 7.697, 11.75], [5.011, 2.874, 6.488], [5.503, 6.865, 6.188], [4.252, 7.87, 6.196], [8.178, 7.332, 10.942], [4.26, 5.614, 12.536], [2.53, 8.668, 10.151], [9.069, 6.907, 8.501], [4.816, 9.271, 5.48], [10.4, 8.501, 10.224], [8.221, 2.628, 19.764], [7.542, 3.352, 11.485], [2.5, 8.381, 8.544], [2.096, 2.129, 6.879], [8.59, 2.023, 6.681], [4.929, 7.027, 13.119], [5.71, 4.23, 5.907], [5.738, 3.947, 9.171], [0.033, 4.407, 11.446], [9.011, 3.891, 11.573], [6.639, 0.605, 11.65], [3.097, 0.789, 13.901], [1.685, 7.072, 8.008], [0.053, 6.23, 6.27], [9.991, 10.393, 6.397], [1.025, 9.971, 6.622], [6.383, 4.11, 12.333], [6.66, 10.376, 8.858], [6.28, 5.552, 6.694], [3.852, 8.416, 7.662], [5.303, 1.534, 5.606], [3.381, 3.003, 6.454], [5.571, 2.79, 8.033], [1.128, 8.597, 5.794], [5.485, 1.732, 14.6], [5.718, 0.02, 6.054], [2.946, 6.941, 5.703], [1.322, 0.11, 19.778], [10.055, 4.841, 14.798], [6.508, 9.24, 21.7], [4.73, 5.362, 19.774], [6.621, 5.274, 18.012], [6.505, 3.994, 21.702], [2.984, 5.367, 17.852], [8.258, 3.667, 23.513], [8.258, 8.919, 23.513], [4.756, 5.108, 21.995], [1.492, 9.54, 15.848], [10.081, 10.427, 17.895], [10.04, 1.362, 19.36], [10.006, 9.242, 21.697], [1.264, 1.225, 23.46], [8.256, 10.356, 21.987], [1.215, 4.044, 18.086], [3.017, 1.504, 19.356], [8.339, 4.008, 18.377], [10.01, 1.267, 21.506], [4.758, 1.225, 23.459], [3.004, 3.995, 21.702], [1.322, 5.366, 19.834], [6.063, 7.825, 17.52], [4.758, 10.355, 21.988], [4.764, 0.114, 19.866], [1.255, 3.665, 23.52], [0.969, 4.316, 15.997], [8.52, 3.6, 14.898], [6.507, 6.518, 21.51], [3.006, 7.771, 23.092], [8.275, 7.817, 19.159], [3.006, 2.518, 23.087], [4.667, 4.135, 18.043], [10.007, 2.521, 23.088], [9.948, 2.766, 17.858], [1.354, 9.319, 17.871], [1.252, 8.918, 23.514], [1.257, 5.106, 21.995], [10.053, 6.757, 19.376], [10.426, 7.682, 17.394], [3.009, 1.272, 21.5], [8.236, 0.129, 19.809], [2.982, 6.744, 19.376], [4.752, 3.665, 23.516], [6.512, 6.746, 19.396], [4.714, 9.277, 18.265], [10.01, 3.99, 21.701], [8.25, 1.228, 23.457], [1.241, 7.918, 19.499], [1.263, 6.478, 23.464], [1.255, 10.358, 21.987], [6.774, 2.746, 17.597], [3.011, 6.521, 21.508], [3.005, 9.246, 21.705], [10.006, 6.517, 21.51], [8.258, 6.477, 23.466], [5.135, 0.63, 12.228], [6.546, 1.414, 19.333], [6.505, 1.268, 21.501], [4.758, 8.915, 23.513], [6.508, 7.769, 23.092], [6.379, 10.487, 17.837], [3.106, 8.055, 17.748], [10.007, 7.774, 23.089], [8.237, 5.397, 19.934], [4.778, 7.915, 19.744], [6.505, 2.52, 23.085], [8.259, 5.107, 21.993], [4.757, 6.475, 23.47], [3.1, 0.113, 17.855], [1.281, 2.61, 19.569], [9.43, 8.828, 13.512], [3.972, 1.434, 10.081], [2.404, 1.452, 15.991], [9.99, 5.228, 18.117], [6.659, 3.091, 15.495], [5.221, 4.554, 16.019], [10.476, 6.937, 14.785], [6.445, 6.362, 16.067], [4.842, 2.62, 19.431], [8.201, 9.452, 17.816], [2.38, 9.344, 14.059], [3.003, 2.857, 17.703], [6.156, 6.799, 14.112], [8.575, 8.695, 15.851], [2.478, 6.344, 15.789], [8.569, 6.052, 16.046]]}, "structure_after_r2SCAN": {"cell_angstrom": [10.5, 10.5, 29.0], "elements": "O Si O Si O O O O O O Si O Si O O O O Si O Si O O O Si O O Si O O O O Si Si Si O O Si O Si O O O O O O O Si Si Si O Si O Si Si O Si O O O O Si O Si Si O O O O O O Si O O Hf O O O O O O O Hf O O Hf O O Hf Hf Hf Hf O O O O O Hf O O O O O Hf O Hf Hf Hf O Hf O Hf Hf O O O Hf O Hf Hf O O O O Hf O O O O O O Hf O O Hf O O Hf O O Hf Hf O O O Na Na Na O In O O In O In In O O O Na O", "tags": "1000110001011011010110111001100111110001110011100010011110000100000001001121121222111222111222112121122121211221121121122122122221122211211222111111111111111111", "positions_angstrom": [[1.015, 3.255, 10.524], [8.499, 0.38, 6.703], [6.005, 5.307, 8.295], [9.253, 5.872, 7.238], [7.708, 1.82, 11.991], [7.144, 3.545, 9.884], [2.183, 1.842, 8.484], [8.112, 10.235, 8.146], [0.698, 2.908, 6.563], [6.487, 8.904, 9.532], [9.8, 2.844, 7.41], [10.482, 5.836, 10.495], [0.95, 1.896, 9.623], [5.594, 0.103, 7.677], [4.186, 2.917, 12.658], [1.116, 0.515, 10.456], [1.512, 9.627, 8.152], [6.942, 8.319, 10.981], [10.091, 1.973, 8.747], [9.593, 7.121, 10.045], [4.651, 4.018, 10.371], [7.318, 10.379, 5.691], [6.413, 0.94, 10.012], [4.919, 4.211, 12.039], [7.462, 9.682, 11.804], [7.854, 5.862, 6.406], [1.434, 7.113, 6.389], [1.174, 9.314, 12.41], [3.926, 7.841, 13.761], [1.994, 0.681, 6.123], [9.397, 4.352, 7.777], [1.183, 9.374, 10.83], [10.094, 7.58, 15.711], [4.619, 1.509, 13.458], [0.669, 4.663, 12.821], [5.608, 7.706, 11.598], [5.011, 2.874, 6.488], [5.503, 6.865, 6.188], [4.252, 7.87, 6.196], [8.209, 7.309, 10.9], [4.401, 5.615, 12.553], [2.546, 8.669, 10.14], [9.069, 6.907, 8.501], [4.816, 9.271, 5.48], [10.42, 8.518, 10.214], [8.725, 2.621, 19.399], [7.655, 3.357, 11.411], [2.5, 8.381, 8.544], [2.096, 2.129, 6.879], [8.59, 2.023, 6.681], [5.104, 7.05, 13.028], [5.71, 4.23, 5.907], [5.738, 3.947, 9.171], [0.139, 4.433, 11.355], [9.131, 3.877, 11.471], [6.722, 0.614, 11.596], [3.283, 0.776, 13.873], [1.685, 7.072, 8.008], [0.053, 6.23, 6.27], [9.991, 10.393, 6.397], [1.025, 9.971, 6.622], [6.531, 4.11, 12.308], [6.66, 10.376, 8.858], [6.28, 5.552, 6.694], [3.852, 8.416, 7.662], [5.303, 1.534, 5.606], [3.381, 3.003, 6.454], [5.571, 2.79, 8.033], [1.128, 8.597, 5.794], [5.834, 1.672, 14.454], [5.718, 0.02, 6.054], [2.946, 6.941, 5.703], [1.819, 0.105, 19.454], [10.521, 4.904, 14.745], [7.014, 9.231, 21.353], [5.25, 5.361, 19.415], [7.153, 5.298, 17.638], [7.011, 3.984, 21.354], [3.477, 5.374, 17.53], [8.764, 3.658, 23.165], [8.764, 8.909, 23.166], [5.262, 5.098, 21.648], [1.646, 9.707, 15.68], [10.54, 10.486, 17.628], [10.52, 1.398, 19.057], [10.512, 9.232, 21.35], [1.77, 1.216, 23.113], [8.762, 10.347, 21.64], [1.732, 4.038, 17.794], [3.527, 1.503, 19.022], [8.84, 3.992, 18.002], [10.516, 1.257, 21.159], [5.264, 1.216, 23.112], [3.51, 3.985, 21.355], [1.768, 5.357, 19.468], [6.574, 7.853, 17.18], [5.264, 10.346, 21.641], [5.267, 0.11, 19.509], [1.761, 3.656, 23.173], [1.534, 4.16, 15.674], [8.949, 3.674, 14.87], [7.013, 6.508, 21.163], [3.512, 7.762, 22.745], [8.74, 7.816, 18.877], [3.512, 2.509, 22.74], [5.148, 4.122, 17.728], [10.513, 2.511, 22.741], [10.475, 2.775, 17.529], [1.814, 9.358, 17.683], [1.758, 8.909, 23.167], [1.763, 5.096, 21.648], [10.524, 6.717, 19.02], [10.803, 7.798, 17.173], [3.515, 1.262, 21.153], [8.708, 0.124, 19.482], [3.47, 6.76, 19.037], [5.258, 3.656, 23.169], [6.996, 6.75, 19.062], [5.193, 9.293, 17.903], [10.516, 3.981, 21.354], [8.756, 1.219, 23.11], [1.726, 7.891, 19.212], [1.769, 6.468, 23.117], [1.761, 10.348, 21.64], [7.205, 2.763, 17.309], [3.517, 6.512, 21.16], [3.511, 9.236, 21.358], [10.512, 6.508, 21.163], [8.764, 6.468, 23.118], [5.226, 0.622, 12.171], [7.029, 1.406, 19.01], [7.011, 1.258, 21.154], [5.264, 8.905, 23.166], [7.014, 7.76, 22.745], [6.871, 10.502, 17.486], [3.552, 8.072, 17.397], [10.513, 7.764, 22.742], [8.785, 5.367, 19.556], [5.26, 7.917, 19.375], [7.011, 2.51, 22.738], [8.765, 5.098, 21.645], [5.263, 6.465, 23.122], [3.572, 0.111, 17.532], [1.786, 2.606, 19.255], [9.555, 9.673, 13.488], [3.833, 1.587, 10.485], [2.191, 1.615, 15.737], [10.471, 5.264, 17.604], [7.051, 3.077, 15.242], [5.661, 4.575, 15.686], [11.211, 6.955, 14.69], [6.931, 6.369, 15.76], [5.328, 2.624, 19.118], [8.7, 9.454, 17.54], [2.546, 9.297, 13.996], [3.49, 2.86, 17.387], [6.435, 6.897, 13.871], [9.157, 8.882, 15.489], [2.991, 6.305, 15.492], [9.043, 6.288, 15.584]]}, "run_times": ["melt and quench of 2 cells with the learned potential PET-MAD, 64 runs (160 atoms): 1,886 to 6,805 s each on 4 vCPUs (AMD EPYC, Intel Xeon).", "r²SCAN relaxation, 128 runs (160 atoms): 115 to 591 s each on 16 vCPUs (AMD EPYC, Intel Xeon).", "HSE06 single point, 4 runs (160 atoms): 429 to 851 s each on 16 vCPUs (AMD EPYC, Intel Xeon)."]}